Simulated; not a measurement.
{"formula": "Rh2NiSn", "space_group": "Fm-3m", "property": "Bader charges", "method": {"name": "r²SCAN, with Bader's analysis of the density", "program": "our DFT code", "known_error": "In our tests on over 100 crystals, our DFT code's and VASP's mean charges of an element differed by 0.01 e in the median, and by about 0.3 e at most, in perchlorates, where our DFT code's match a calculation with all the electrons."}, "notes": ["A Bader charge is not an oxidation state: in a salt it's usually smaller, and in an alloy it also counts how the atoms share the space.", "Our own script averages the atoms' charges, and gives any maximum of the density on a bond between two like atoms of a non-metal or metalloid to those atoms.", "Electrons between the atoms, as in an electride, count as an atom's unless the density has a maximum there.", "The values leave out spin–orbit coupling.", "The remaining notes are on the crystal's structure and ground state.", "A real form can lie above another if it is made at high pressure or temperature. DFT can also misrank two forms, as r²SCAN puts rutile above anatase, and hcp Co above bcc.", "r²SCAN can give a metal moments that are too large, or that the real one lacks, and can choose the wrong order."], "caution": "The crystal's structure or ground state is in some doubt; see the notes after the results.", "structure": {"cell": {"a": 6.15}, "sites": [["Rh", "8c", 0.25, 0.25, 0.25], ["Ni", "4a", 0, 0, 0], ["Sn", "4b", 0.5, 0.5, 0.5]], "relaxed_in": "r²SCAN", "starting_structure": "a measured one from the Crystallography Open Database"}, "values": {"mean_charges_e": {"Rh": -0.55, "Ni": 0.28, "Sn": 0.81}, "mean_basin_volumes_Å3": {"Rh": 16.4, "Ni": 11.1, "Sn": 14.4}}, "ground_state": {"method": "r²SCAN", "program": "our DFT code", "energy_above_hull_meV_per_atom": 7, "magnetic_order": "antiferromagnetic"}, "notes_on_the_results": {"notes": ["The remaining notes are on the crystal's structure and ground state.", "The crystal lies 7 meV per atom above another structure of this formula, one built by analogy with a form of Rh₂FeSn, in space group I4/mmm.", "A non-collinear magnetic order, of which none was calculated, is likely to be lower.", "In its magnetic order, a distortion shifts atoms by up to 0.05 Å, which is averaged out in the structure that is given."]}, "run_times": {"this_property": ["Our DFT code, r²SCAN single point with Bader charges (16 atoms, 432 k-points, spin-polarised): 2.3 min on 4 vCPUs (Intel Xeon)."]}}